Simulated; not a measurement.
{"formula": "TiRu3O8", "space_group": "Immm", "property": "thermal expansion", "method": {"name": "the quasi-harmonic approximation to first order (Grüneisen's relation), by finite displacements in r²SCAN", "program": "The DFT code for the forces and stresses, with our own scripts for the phonons and their sums", "known_error": "In our test of r²SCAN on 24 metals, mostly elements, the mean coefficient near 300 K was typically 10% from the measured one, and nine in ten were within 27%, while along an axis r²SCAN and PBEsol differed by up to 7 × 10⁻⁶/K in seven metals, and by 17 in a layered one."}, "notes": ["The phonons are frozen waves at 4 special wavevectors, in supercells of up to 48 atoms, with the crystal pulled and pushed by up to 0.8%.", "The modes and the stiffness are kept as at 0 K, so above 300 K a real crystal's coefficient usually rises further than these do.", "The full quasi-harmonic approximation, which lets the crystal soften as it swells and here, as a simplification, takes each frequency as a straight line in the strain, is no surer than the first order.", "The listed modes are at the volume of 0 K, and their Grüneisen parameters are for pressure from all sides. A single mode's is less sure than a group's, above all at a low frequency.", "In a metal the axes are much less sure than their mean.", "Left out are defects, melting and other changes of phase, and any anharmonicity beyond the modes' shift with strain.", "The spins are held in their order of 0 K at every temperature, so the change of volume as that order is lost, as in Invar, is left out too, as is their heat capacity.", "Heat's excitation of an ion's low-lying d or f levels isn't calculated, so where such levels are unequally filled the axes can be far off.", "In our test of r²SCAN on magnetic metals, the mean coefficient was 1% too high for Fe, 18% too high for Co, 19% too low for Ni (against values from memory), and 2.4 times the measured one for Cr, which is near its Néel point.", "A mean coefficient is over the directions, and at one temperature unless a range is named. The bulk moduli are Reuss's bound. Those at 0 and 300 K are the static lattice's at those temperatures' volumes, so they have only the softening that comes from swelling. The modes are grouped by frequency, and their Grüneisen parameters are weighted by heat capacity. Those, the thermal pressures and any compliances are at the volume of 0 K with zero-point motion, and the mean coefficient is the thermal pressure over three times the modulus there.", "Wavevectors q are in the reciprocal axes of the conventional cell.", "The remaining notes are on the crystal's structure and ground state.", "Without a U, r²SCAN can turn an insulating oxide or halide with moments into a metal.", "r²SCAN can give a metal moments that are too large, or that the real one lacks, and can choose the wrong order."], "caution": "Some of these results are doubtful; see the notes after them.", "structure": {"cell": {"a": 5.901, "b": 6.562, "c": 6.548}, "sites": [["Ti", "2a", 0, 0, 0], ["Ru", "2b", 0, 0.5, 0.5], ["Ru", "4f", 0.2579, 0.5, 0], ["O", "4g", 0, 0.3082, 0], ["O", "4h", 0, 0.2101, 0.5], ["O", "8m", 0.2402, 0, 0.2002]], "relaxed_in": "r²SCAN", "starting_structure": "an ordered model of a disordered alloy, made by putting other elements into a structure from the Materials Project or the Crystallography Open Database and relaxing it with the learned potential PET-OMat"}, "values": {"mean_linear_expansion_at_300_K_1e-6_per_K": 4.8, "expansion_by_axis_at_300_K_1e-6_per_K": {"a": 8.2, "b": 3.7, "c": 2.3}, "thermal_pressure_by_axis_at_300_K_MPa_per_K": {"a": 4.2, "b": 3.5, "c": 3.0}, "compliances_at_0_K_per_TPa": {"S11": 4.32, "S22": 2.73, "S33": 2.42, "S12": -1.65, "S13": -1.49, "S23": 0.44}, "mean_linear_expansion_by_temperature_1e-6_per_K": {"100 K": 1.3, "200 K": 3.4, "300 K": 4.8, "400 K": 5.5, "500 K": 6.0, "700 K": 6.4, "1000 K": 6.7, "1300 K": 6.8}, "mean_linear_expansion_from_300_to_1000_K_1e-6_per_K": 6.1, "fully_quasi_harmonic_expansion_at_300_K_1e-6_per_K": 4.9, "mean_gruneisen_parameter_at_300_K": 1.21, "mean_frequency_by_third_of_the_modes_cm-1": {"lowest": 191, "middle": 379, "highest": 589}, "gruneisen_parameter_by_third_of_the_modes": {"lowest": 1.1, "middle": 0.9, "highest": 1.8}, "part_of_mean_expansion_by_third_of_the_modes_1e-6_per_K": {"lowest": 1.8, "middle": 1.3, "highest": 1.7}, "thermal_pressure_at_300_K_MPa_per_K": 3.5, "zero_point_swelling_percent_of_volume": 0.65, "volume_at_300_K_Å3_per_atom": 10.66, "density_at_300_K_g_per_cm3": 6.22, "static_bulk_modulus_GPa": 253, "bulk_modulus_at_0_K_GPa": 247, "bulk_modulus_at_300_K_GPa": 245, "heat_capacity_at_constant_pressure_at_300_K_J_per_K_mol_atoms": 18.8, "specific_heat_at_300_K_J_per_g_K": 0.471, "electrons_part_of_heat_capacity_J_per_K_mol_atoms": 0.2, "calculated_wavevectors": [{"at": "q = (1/2, 0, 0)", "percent_of_zone": 25.0, "modes_as_cm-1_and_gruneisen_parameter": [[109, 1.2], [115, 4.0], [123, 0.6], [134, 0.2], [189, 1.2], [218, 1.54], [221, -1.38], [226, 3.05], [231, 0.79], [235, 1.11], [265, 1.95], [266, 1.08], [294, -0.2], [302, 0.01], [304, 1.15], [328, 0.11], [343, 0.44], [357, 0.76], [391, 0.41], [408, 1.02], [430, 1.51], [433, 2.67], [437, 2.11], [459, 1.88], [478, 2.0], [487, 1.51], [502, 1.61], [529, 1.51], [556, 2.21], [564, 1.36], [606, 1.96], [628, 2.01], [647, 1.94], [674, 2.31], [698, 2.18], [710, 1.6]]}, {"at": "q = (0, 0, 1/2)", "percent_of_zone": 25.0, "modes_as_cm-1_and_gruneisen_parameter": [[65, -0.8], [78, 0.5], [104, -0.2], [169, 0.7], [173, 1.64], [183, 4.06], [193, 1.55], [197, 0.6], [203, -0.26], [271, 1.08], [278, 0.03], [286, 1.64], [302, 0.95], [307, 0.45], [312, 0.51], [321, 0.22], [336, 1.77], [358, 0.28], [386, 0.6], [417, 0.72], [433, 2.01], [477, 1.39], [483, 1.25], [489, 1.51], [491, 1.44], [511, 1.37], [518, 1.57], [528, 1.41], [533, 1.62], [574, 2.02], [578, 2.37], [602, 2.2], [638, 2.04], [669, 2.53], [693, 1.98], [703, 1.83]]}, {"at": "q = (0, 1/2, 0)", "percent_of_zone": 25.0, "modes_as_cm-1_and_gruneisen_parameter": [[65, -1.6], [98, 0.2], [143, 4.0], [163, 4.5], [164, 0.6], [194, 2.15], [194, 1.21], [213, -1.13], [231, 1.25], [233, 1.55], [249, 1.78], [275, 0.21], [299, 0.13], [300, -0.07], [329, 0.14], [336, 0.71], [339, 1.03], [353, 0.64], [389, 0.59], [401, 1.93], [422, 0.9], [474, 1.45], [481, 1.69], [485, 1.35], [508, 1.37], [512, 1.39], [521, 1.28], [532, 1.45], [553, 1.62], [572, 2.26], [580, 2.65], [584, 1.91], [650, 2.01], [683, 2.45], [686, 2.23], [707, 1.6]]}, {"at": "q = (1/2, 1/2, 1/2)", "percent_of_zone": 25.0, "modes_as_cm-1_and_gruneisen_parameter": [[93, 0.0], [133, 5.4], [141, -0.3], [148, 0.0], [195, 1.08], [206, 1.07], [207, 0.94], [228, 0.61], [246, 0.34], [272, 1.61], [272, 0.29], [280, 1.37], [288, 1.48], [289, -0.03], [291, 0.24], [309, 1.3], [354, 0.97], [358, 0.38], [369, 0.62], [392, 0.65], [451, 1.35], [459, 2.04], [462, 1.83], [467, 1.43], [484, 1.6], [494, 1.62], [535, 1.54], [540, 1.59], [550, 1.54], [576, 1.88], [577, 2.66], [587, 2.4], [660, 1.79], [682, 2.38], [685, 1.48], [685, 2.17]]}]}, "ground_state": {"method": "r²SCAN", "program": "dft", "energy_above_hull_meV_per_atom": 43, "magnetic_order": "antiferromagnetic", "kind_of_order_is_decided_in_this_method": false}, "notes_on_the_results": {"notes": ["The wavevectors were chosen by the learned potentials PET-OMAD and PET-MAD, which give 8.3 and 6.7 × 10⁻⁶/K for the mean coefficient, on structures that the potentials relaxed and DFT didn't. DFT's coefficient is far from theirs, so how much is missed by sampling so few wavevectors isn't known.", "The Grüneisen parameter of each group of modes may be off by 0.4 or more.", "Modes with a negative Grüneisen parameter cancel 4% of what the rest adds to the mean coefficient.", "In DFT the crystal has no imaginary mode at the wavevectors that were calculated for these numbers, near the volume that zero-point motion gives it. The electrons are smeared by 0.25 eV, which can hide an instability that comes from states near the Fermi level. The crystal is stable throughout the zone in the learned potentials PET-OMAD and PET-MAD, on structures that the potentials relaxed and DFT didn't. But in the learned potential PET-OMat, which relaxes the structure in place of DFT, the crystal gives way to a deformation that keeps its symmetry. None of the distortions that DFT tried, frozen in with nothing relaxed, lowers its energy noticeably. If it has a very soft mode after all, so few wavevectors miss what that adds.", "The wavevectors were chosen without spins, as the moments are small.", "A separate calculation of its harmonic spectrum, by frozen waves, found no imaginary mode at its own wavevectors.", "The remaining notes are on the crystal's structure and ground state.", "The magnetic order is undecided, since the lowest states are too close to rank with confidence.", "The ground state leaves out spin–orbit coupling, which is strong on Ru, and can change or remove the moments, and with them the order and any gap."]}, "run_times": {"this_property": ["The learned potential PET-OMat, relaxation and elastic constants (12 atoms): 19 s on 4 vCPUs (AMD EPYC).", "The learned potential PET-OMAD, relaxation, and quasi-harmonic phonons in supercells (12-atom unit cell): 1.9 min on 4 vCPUs (Intel Xeon).", "The learned potential PET-MAD, relaxation, and quasi-harmonic phonons in supercells (12-atom unit cell): 2.5 min on 4 vCPUs (Intel Xeon).", "The learned potential PET-OMat, search for soft phonons and shears in small supercells, with nothing relaxed (24-atom unit cell, 5 irreducible q-points): 30 s on 4 vCPUs (Intel Xeon).", "The learned potential PET-MAD, search for soft phonons and shears in small supercells, with nothing relaxed (24-atom unit cell, 5 irreducible q-points): 35 s on 4 vCPUs (Intel Xeon).", "r²SCAN single point, 172 runs (spin-polarised): from 13 s (24 atoms, 250 k-points) to 3.6 min (48 atoms, 4×4×4 k-mesh) on 16 vCPUs (AMD EPYC), summing to 5.2 h.", "Together these used 84 vCPU-hours."]}}